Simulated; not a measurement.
{"property": "hyperfine couplings of a paramagnetic defect, as ESR and ENDOR would see them", "host": "α-quartz SiO₂", "formula": "SiO2", "defect": "B on a site of Si next to an interstitial Li", "symbol": "B_Si–Li_i", "charge": -1, "spin_S": "1/2", "method": "Every coupling is calculated by DFT, and not measured, in the plane-wave PAW program VASP 6.6.1 (a patched build), with the tensors as in Szász, Hornos, Marsman and Gali (Phys. Rev. B 88, 075202). Each is under its method's name: the screened hybrid HSE06; DD-PBE0, an unscreened hybrid with a share of 1/ε∞ = 0.417 of exact exchange (with ε∞ from r²SCAN in our DFT code); the meta-GGA r²SCAN; or the GGA PBEsol. With less exact exchange a trapped carrier tends to spread further. The cell has 144 sites, on r²SCAN's lattice from our DFT code, with the Γ point alone, a cutoff of 435 eV and the PAW files B, Li_sv_GW, O and Si_GW. The starting structure and the spin came from an earlier search over sites, shapes and spins, in r²SCAN and HSE06 in our DFT code. HSE06 relaxed it at that spin, aiming at forces under 0.05 eV/Å. Each method was then made self-consistent at that one structure and spin, from HSE06's orbitals. The contact term includes VASP's perturbative term for the core's polarisation at B and O, which VASP finds with a GGA's potential in every method. It leaves out the frozen core's polarisation at Si. The calculation is scalar-relativistic, with no spin–orbit coupling, and so has no g shift and no orbital term. It has no vibrations either. Nuclear spins, moments and abundances are from EasySpin's table, after Stone (IAEA INDC(NDS)-0658 and 0650).", "lab_check": "For nuclei other than transition-metal guests' own, the method passed its check against 73 measured couplings of 45 centres: HSE06's median error in a coupling's size was 7%, with 65 within 30%. DD-PBE0's was 7%, r²SCAN's 10% and PBEsol's 19%. HSE06's median error in 16 measured quadrupole couplings' sizes was 8%, and 58 of 71 centres had the point group of their source's model. Signs weren't checked, and many of the measured values were read from abstracts or from others' tables. Another 8 measured centres have no finished calculation.", "known_error": "In tests in HSE06 on a few centres, the largest coupling of the atom with the most spin changed by up to 7% in a cell twice as large (5 centres, in SiC, AlN, Si₃N₄ and HfO₂), by up to 3% with a higher cutoff and finer grids (9 centres), and by under 1% when relaxed further (10). In the first two of those tests, weaker couplings changed by up to 11% and 6%. All of those were at the Γ point. For five more centres in smaller cells of InGaZnO₄, In₂O₃ and ZnO, three of them at a mean-value point, the higher cutoff and finer grids changed none by over 4%. In narrower gaps the spin reaches further, and the errors are larger: for Se⁺ in Si, in PBEsol, 512 sites on a mesh changed the nearest Si's coupling by about 20%, and a weaker one by over a factor of two. Each PAW file was tested on a few small radicals or free ions, against all-electron X2C in PySCF in the same functional, with the coupling's operator by our own code. Each isotope below has VASP's error in a for the worst test with s-like spin, and for the worst with pure p or d spin, whose a comes from polarisation alone, where there was such a test. Those errors are percentages of the all-electron HSE06 value, and a positive one lies on the side away from zero. With p or d spin, much of r²SCAN's and PBEsol's difference from HSE06 in a is this error in the core's treatment, so b and the atoms' spins compare the functionals more fairly. The field gradients weren't tested in that way. Quadrupole couplings of B, Zn, Ga, Ge and In may be somewhat off. Searching 61 defects again, with three times the random moves, found a lower state at 7 of their 183 stable charges (4%).", "definitions": "Couplings are for H = S·A·I, with the state's whole spin S, and include the sign of the isotope's magnetic moment. The isotropic part a is the contact term. The axial part b is half of the dipolar principal value of largest size, so an axial tensor has a + 2b along its axis and a − b across it. At g = 2, 28.0 MHz splits a line by 1 mT. Vzz is the electric field gradient's principal value of largest size, and η is |Vxx − Vyy|/|Vzz|. In the methods other than HSE06, b and Vzz are from the principal values whose axes lie nearest to HSE06's. An atom's spin is the net spin, in electrons, of all the space that is nearer to it than to any other atom, so a vacancy's is shared among its neighbours. The parts by angular momentum are those within its PAW sphere, which misses much of a diffuse orbital and can take in some of a neighbour's. Places are in Å from the defect's middle. They and the axes are in the Cartesian frame of the primitive cell below. A small v is a vacancy.", "notes": ["In the search this charge was never the lowest, at any Fermi level in the gap, so it would be seen only out of equilibrium, as after light or irradiation.", "The quadrupole coupling of Li may be somewhat too large. "], "structure_in_HSE06": {"in_words": "One B lies on a 4-fold site of Si, with 4 O at 1.43 to 1.50 Å and 1 Li at 2.42 Å. One Li lies between the sites, with 3 O at 1.86 to 2.09 Å, 1 B at 2.42 Å and 1 Si at 2.60 Å. Those two atoms are 2.42 Å apart.", "atoms_as_element_x_y_z_spin": ["B -0.68 0.96 -0.29 0.00", "Li 0.68 -0.96 0.29 0.19", "O -1.55 1.34 -1.37 0.00", "O -0.61 1.98 0.72 0.00", "O -1.07 -0.33 0.35 0.01", "O 0.69 0.62 -0.82 0.01", "O 2.07 -2.33 1.06 0.11", "Si 1.71 -3.25 -0.39 0.40", "O 0.95 -3.40 -1.90 0.14"]}, "spin_on_all_atoms_by_element": {"HSE06": {"B": 0.0, "Li": 0.19, "O": 0.39, "Si": 0.43}, "DD-PBE0": {"B": 0.0, "Li": 0.19, "O": 0.38, "Si": 0.43}, "r²SCAN": {"B": 0.0, "Li": 0.18, "O": 0.39, "Si": 0.42}, "PBEsol": {"B": 0.0, "Li": 0.18, "O": 0.42, "Si": 0.41}}, "isotopes": {"⁷Li": {"I": "3/2", "γ/2π_MHz/T": 16.548, "Q_barn": -0.04, "natural_abundance_percent": 92.41, "tests_on_radicals": {"with s-like spin": {"all_electron_a_in_HSE06_MHz": 385, "VASP's_error_percent": {"HSE06": -5, "r²SCAN": -7, "PBEsol": -4}}}}, "¹¹B": {"I": "3/2", "γ/2π_MHz/T": 13.663, "Q_barn": 0.04059, "natural_abundance_percent": 80.1, "tests_on_radicals": {"with s-like spin": {"all_electron_a_in_HSE06_MHz": 375, "VASP's_error_percent": {"HSE06": 1, "r²SCAN": 2, "PBEsol": 4}}, "with pure p spin": {"all_electron_a_in_HSE06_MHz": -22.0, "VASP's_error_percent": {"HSE06": 99, "r²SCAN": -81, "PBEsol": 5}}, "VASP's_error_in_b_in_HSE06_percent": 2}}, "²⁹Si": {"I": "1/2", "γ/2π_MHz/T": -8.465, "natural_abundance_percent": 4.6832, "tests_on_radicals": {"with s-like spin": {"all_electron_a_in_HSE06_MHz": -416, "VASP's_error_percent": {"HSE06": 1, "r²SCAN": -5, "PBEsol": 2}}, "with pure p spin": {"all_electron_a_in_HSE06_MHz": -145, "VASP's_error_percent": {"HSE06": 3, "r²SCAN": -15, "PBEsol": 8}}, "VASP's_error_in_b_in_HSE06_percent": -1}}, "¹⁷O": {"I": "5/2", "γ/2π_MHz/T": -5.774, "Q_barn": -0.0256, "natural_abundance_percent": 0.038, "tests_on_radicals": {"with s-like spin": {"all_electron_a_in_HSE06_MHz": -275, "VASP's_error_percent": {"HSE06": 3, "r²SCAN": 15, "PBEsol": 6}}, "with pure p spin": {"all_electron_a_in_HSE06_MHz": -58.8, "VASP's_error_percent": {"HSE06": 5, "r²SCAN": 69, "PBEsol": 19}}, "VASP's_error_in_b_in_HSE06_percent": 2}}}, "about_the_shells": "No symmetry was imposed on the runs. The approximate point group has those of the crystal's operations that keep the nearby atoms within 0.07 Å (0.2 Å in a flexible network, if its bonds match), and the main spins and their couplings within 15%, in HSE06 or on a mesh if one was run. Spins and tensors are averaged over it, since the supercell and its k-point often have less symmetry than the defect. Where they split like nuclei by more than that, the group found is too low. A shell is the nuclei of one element that lie about as far from the defect's middle and whose principal values match within about 5% of the largest, by symmetry or by chance. Its values are their mean, and its place, neighbours and axis are those of one of them. Only the defect's own atoms, those with the most spin and the most strongly coupled are given, and none that lies nearly as close to the defect's image in the next cell. The values are for one frozen structure, whose spin can be gathered on fewer atoms than ESR finds. A real centre that hops or tunnels between like distortions shows their average, and one on another of the host's sites may differ.", "approximate_point_group": "C1", "shells": [{"nucleus": "⁷Li", "count": 1, "role": "the defect's own", "place_Å": "0.68 -0.96 0.29", "from_the_nearest_atom_with_the_most_spin_Å": 2.6, "neighbours": "3 O at 1.86 to 2.09 Å, 1 B at 2.42 Å and 1 Si at 2.60 Å", "spin_on_each_atom": {"HSE06": 0.187, "DD-PBE0": 0.191, "r²SCAN": 0.182, "PBEsol": 0.177}, "spin_in_its_sphere_in_HSE06": {"s": 0.006, "p": 0.01}, "isotropic_a_MHz": {"HSE06": 45.4, "DD-PBE0": 46.4, "PBEsol": 43.6}, "axial_b_MHz": {"HSE06": 4.15, "DD-PBE0": 4.23, "r²SCAN": 4.11, "PBEsol": 3.76}, "principal_values_in_HSE06_MHz": [53.7, 41.3, 41.1], "axis_of_b_in_HSE06": "-0.17 0.86 0.48", "quadrupole_coupling_eQVzz/h_MHz": {"HSE06": 0.15, "DD-PBE0": 0.15, "r²SCAN": 0.16, "PBEsol": 0.14}}, {"nucleus": "¹¹B", "count": 1, "role": "the defect's own", "place_Å": "-0.68 0.96 -0.29", "from_the_nearest_atom_with_the_most_spin_Å": 4.84, "neighbours": "4 O at 1.43 to 1.50 Å and 1 Li at 2.42 Å", "spin_on_each_atom": {"HSE06": 0.0, "DD-PBE0": 0.0, "r²SCAN": 0.0, "PBEsol": 0.0}, "isotropic_a_MHz": {"HSE06": 0.66, "DD-PBE0": 0.49, "r²SCAN": 0.76, "PBEsol": 1.17}, "core's_part_of_a_in_HSE06_MHz": 0.04, "axial_b_MHz": {"HSE06": 0.37, "DD-PBE0": 0.38, "r²SCAN": 0.35, "PBEsol": 0.35}, "principal_values_in_HSE06_MHz": [1.4, 0.36, 0.22], "axis_of_b_in_HSE06": "-0.46 0.89 0.02", "quadrupole_coupling_eQVzz/h_MHz": {"HSE06": -0.67, "DD-PBE0": -0.69, "r²SCAN": -0.68, "PBEsol": -0.63}, "η_in_HSE06": 0.65}, {"nucleus": "²⁹Si", "count": 1, "role": "the one with the most spin in HSE06", "place_Å": "1.71 -3.25 -0.39", "neighbours": "4 O at 1.66 to 1.75 Å and 1 Li at 2.60 Å", "spin_on_each_atom": {"HSE06": 0.404, "DD-PBE0": 0.414, "r²SCAN": 0.4, "PBEsol": 0.368}, "spin_in_its_sphere_in_HSE06": {"s": 0.078, "p": 0.093, "d": 0.027}, "isotropic_a_MHz": {"HSE06": -737, "DD-PBE0": -748, "r²SCAN": -732, "PBEsol": -686}, "axial_b_MHz": {"HSE06": -34.8, "DD-PBE0": -36.5, "r²SCAN": -34.5, "PBEsol": -30.3}, "principal_values_in_HSE06_MHz": [-806, -706, -698], "axis_of_b_in_HSE06": "-0.58 0.82 0.03"}, {"nucleus": "¹⁷O", "count": 1, "place_Å": "2.07 -2.33 1.06", "from_the_nearest_atom_with_the_most_spin_Å": 1.75, "neighbours": "2 Si at 1.60 to 1.75 Å and 1 Li at 2.09 Å", "spin_on_each_atom": {"HSE06": 0.113, "DD-PBE0": 0.115, "r²SCAN": 0.113, "PBEsol": 0.108}, "spin_in_its_sphere_in_HSE06": {"s": 0.021, "p": 0.063}, "isotropic_a_MHz": {"HSE06": -203, "DD-PBE0": -205, "r²SCAN": -209, "PBEsol": -197}, "core's_part_of_a_in_HSE06_MHz": 7.97, "axial_b_MHz": {"HSE06": -14.4, "DD-PBE0": -14.8, "r²SCAN": -14.5, "PBEsol": -13.1}, "principal_values_in_HSE06_MHz": [-232, -190, -188], "axis_of_b_in_HSE06": "0.53 -0.10 0.85", "quadrupole_coupling_eQVzz/h_MHz": {"HSE06": -4.7, "DD-PBE0": -4.76, "r²SCAN": -4.51, "PBEsol": -4.53}, "η_in_HSE06": 0.19}, {"nucleus": "¹⁷O", "count": 1, "place_Å": "0.95 -3.40 -1.90", "from_the_nearest_atom_with_the_most_spin_Å": 1.7, "neighbours": "2 Si at 1.60 to 1.70 Å", "spin_on_each_atom": {"HSE06": 0.144, "DD-PBE0": 0.145, "r²SCAN": 0.144, "PBEsol": 0.14}, "spin_in_its_sphere_in_HSE06": {"s": 0.014, "p": 0.09}, "isotropic_a_MHz": {"HSE06": -128, "DD-PBE0": -133, "r²SCAN": -133, "PBEsol": -121}, "core's_part_of_a_in_HSE06_MHz": 14.7, "axial_b_MHz": {"HSE06": -20.6, "DD-PBE0": -20.9, "r²SCAN": -21.0, "PBEsol": -19.1}, "principal_values_in_HSE06_MHz": [-169, -109, -106], "axis_of_b_in_HSE06": "-0.03 0.65 0.76", "quadrupole_coupling_eQVzz/h_MHz": {"HSE06": -4.47, "DD-PBE0": -4.57, "r²SCAN": -4.21, "PBEsol": -4.17}, "η_in_HSE06": 0.55}, {"nucleus": "²⁹Si", "count": 1, "place_Å": "3.03 -1.18 1.61", "from_the_nearest_atom_with_the_most_spin_Å": 3.17, "neighbours": "4 O at 1.60 to 1.63 Å", "spin_on_each_atom": {"HSE06": 0.013, "DD-PBE0": 0.012, "r²SCAN": 0.014, "PBEsol": 0.015}, "spin_in_its_sphere_in_HSE06": {"s": 0.003, "p": 0.005, "d": 0.003}, "isotropic_a_MHz": {"HSE06": -33.3, "DD-PBE0": -28.5, "r²SCAN": -35.4, "PBEsol": -41.4}, "axial_b_MHz": {"HSE06": -2.39, "DD-PBE0": -2.34, "r²SCAN": -2.39, "PBEsol": -2.28}, "principal_values_in_HSE06_MHz": [-38.0, -31.0, -30.7], "axis_of_b_in_HSE06": "0.36 0.93 -0.07"}, {"nucleus": "¹⁷O", "count": 1, "place_Å": "1.31 -4.69 0.33", "from_the_nearest_atom_with_the_most_spin_Å": 1.66, "neighbours": "2 Si at 1.59 to 1.66 Å", "spin_on_each_atom": {"HSE06": 0.025, "DD-PBE0": 0.024, "r²SCAN": 0.024, "PBEsol": 0.026}, "spin_in_its_sphere_in_HSE06": {"s": 0.003, "p": 0.013}, "isotropic_a_MHz": {"HSE06": -25.1, "DD-PBE0": -23.6, "r²SCAN": -26.9, "PBEsol": -28.9}, "core's_part_of_a_in_HSE06_MHz": 1.95, "axial_b_MHz": {"HSE06": -3.21, "DD-PBE0": -3.24, "r²SCAN": -3.26, "PBEsol": -3.07}, "principal_values_in_HSE06_MHz": [-31.5, -22.0, -21.8], "axis_of_b_in_HSE06": "-0.41 0.89 -0.18", "quadrupole_coupling_eQVzz/h_MHz": {"HSE06": -5.49, "DD-PBE0": -5.59, "r²SCAN": -5.24, "PBEsol": -5.23}, "η_in_HSE06": 0.37}, {"nucleus": "¹⁷O", "count": 1, "place_Å": "3.27 -3.49 -0.90", "from_the_nearest_atom_with_the_most_spin_Å": 1.66, "neighbours": "2 Si at 1.60 to 1.66 Å", "spin_on_each_atom": {"HSE06": 0.015, "DD-PBE0": 0.014, "r²SCAN": 0.015, "PBEsol": 0.017}, "spin_in_its_sphere_in_HSE06": {"s": 0.002, "p": 0.007}, "isotropic_a_MHz": {"HSE06": -16.7, "DD-PBE0": -15.1, "r²SCAN": -17.8, "PBEsol": -20.7}, "core's_part_of_a_in_HSE06_MHz": 1.05, "axial_b_MHz": {"HSE06": -2.0, "DD-PBE0": -2.0, "r²SCAN": -2.03, "PBEsol": -1.94}, "principal_values_in_HSE06_MHz": [-20.7, -14.8, -14.6], "axis_of_b_in_HSE06": "0.72 -0.69 -0.02", "quadrupole_coupling_eQVzz/h_MHz": {"HSE06": -5.5, "DD-PBE0": -5.59, "r²SCAN": -5.25, "PBEsol": -5.23}, "η_in_HSE06": 0.35}], "agreement_between_methods": {"about": "Each is against HSE06. The overlap is 1 − Σ|s − s′|/Σ(|s| + |s′|) over all atoms, and is 1 where their spins are the same. The counts and the mean are over the shells above that have a principal value of 5 MHz or more in HSE06, and the mean is of the changes' sizes, in the principal value whose axis lies nearest to that of HSE06's largest.", "DD-PBE0": {"overlap_of_the_atoms'_spins": 0.98, "shells_with_the_same_sign_of_a": "7 of 7", "same_strongest_shell": true, "mean_change_in_the_largest_principal_value_percent": 5}, "r²SCAN": {"overlap_of_the_atoms'_spins": 0.99, "shells_with_the_same_sign_of_a": "6 of 6", "same_strongest_shell": true, "mean_change_in_the_largest_principal_value_percent": 4}, "PBEsol": {"overlap_of_the_atoms'_spins": 0.94, "shells_with_the_same_sign_of_a": "7 of 7", "same_strongest_shell": true, "mean_change_in_the_largest_principal_value_percent": 10}}, "host_crystal": {"space_group": "P3_221", "primitive_cell_Å": ["4.9192 0.0000 0.0000", "-2.4596 4.2602 0.0000", "0.0000 0.0000 5.4160"], "supercell_matrix": [[-2, 1, 0], [-2, -3, 0], [2, 1, 2]], "nearest_image_Å": 13}, "run_times": ["a rough start in PBEsol or PBEsol+U, an HSE06 relaxation, and the couplings in HSE06 and then in the three other methods, in VASP (145 atoms): 4,795 s on 16 vCPUs (AMD EPYC)."]}